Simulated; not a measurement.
{"formula": "Hg2BF4", "space_group": "Cm", "property": "relaxed structure and formation energy", "method": {"name": "r²SCAN+rVV10", "program": "our DFT code", "known_error": "On crystals of molecules or chains in our tests, it missed measured formation enthalpies by 0.07 eV per atom and volumes by 3% on average; but in 131 F-rich crystals, r²SCAN+rVV10, mostly without a U, made every volume smaller than the measured one, by 6% on average. Its competing phases and elements may have used any of our builds. Put on one zero, their energies agreed within 0.13 meV per atom in nine of ten, but about one magnetic run in fifty ended in another state."}, "notes": ["The values with spin–orbit coupling rest on a further run, with no atom moved. All the others leave it out. In our tests on six compounds, our DFT code and VASP differed by 0.01 eV per atom on average in the coupling's effect on the formation energy.", "The hull is built from a list of measured and predicted phases of these elements, in the same method. Most of those were relaxed by a learned potential and then loosely by DFT, which in a few left the potential's cell as it was.", "The states at the Fermi level are averaged over about 0.1 eV.", "A label such as F1 counts that element's sites, in the structure's order.", "Our list of phases has no other structure of this formula, so none was compared."], "structure": {"cell": {"a": 9.072, "b": 5.335, "c": 6.826, "beta": 129.45}, "sites": [["Hg", "4b", 0, 0.2499, 0], ["B", "2a", 0.0564, 0, 0.5321], ["F", "2a", 0.1972, 0, 0.5035], ["F", "2a", 0.8756, 0, 0.2906], ["F", "4b", 0.0787, 0.2148, 0.6663]], "relaxed_in": "r²SCAN+rVV10", "before_relaxation": {"source": "a calculated one from the Alexandria database", "space_group": "Cm", "cell": {"a": 9.979, "b": 5.477, "c": 7.213, "beta": 131.98}, "sites": [["Hg", "4b", 0, 0.2498, 0], ["B", "2a", 0.0509, 0, 0.5504], ["F", "2a", 0.1675, 0, 0.5004], ["F", "2a", 0.8696, 0, 0.3217], ["F", "4b", 0.087, 0.2112, 0.6914]]}}, "values": {"formation_energy_eV_per_atom": -2.167, "energy_above_hull_meV_per_atom": 24, "cohesive_energy_eV_per_atom": 3.79, "band_gap_eV": 0.0, "states_at_fermi_level_per_eV_per_atom": 0.06, "unenhanced_sommerfeld_coefficient_mJ_per_K2_per_mol_of_atoms": 0.14, "density_g_per_cm3": 6.35, "volume_Å3_per_atom": 18.23, "magnetic_order": "none", "formation_energy_with_spin_orbit_eV_per_atom": -2.152, "band_gap_with_spin_orbit_eV": 0.0, "states_at_fermi_level_with_spin_orbit_per_eV_per_atom": 0.06, "dimensions_of_bonding": 1, "is_polar": true, "nearest_neighbours_Å": {"B–F": 1.4, "Hg–Hg": 2.67}, "neighbours": {"Hg": "2 Hg at 2.67 Å (180° apart)", "B": "4 F (3 at 1.40 and 1 at 1.41 Å)", "F1": "1 B at 1.41 Å", "F2": "1 B at 1.40 Å", "F3": "1 B at 1.40 Å"}, "lowest_mixture_of_other_formulas": [{"formula": "HgBF4", "space_group": "P-1", "share_of_atoms": 0.857, "formation_energy_eV_per_atom": -2.556, "structure_is_by_analogy": true}, {"formula": "Hg", "share_of_atoms": 0.143}], "energy_above_that_mixture_meV_per_atom": 24}, "notes_on_the_results": {"notes": ["DFT reaches this structure both by itself and after a learned potential has taken the relaxation's first steps. No distortion of lower symmetry was looked for, except any that an order of spins or orbitals brings, so the crystal may be unstable against one.", "The strongest bonds, judged by their lengths, form chains and separate BF₄ groups, and the shortest contact between those is Hg–F at 2.79 Å.", "The formation energy is relative to solid Hg, α-rhombohedral B and F₂ molecules.", "No lower state came from starting with parallel spins."]}, "run_times": {"relaxation_and_ground_state": ["The learned potential PET-MAD, first guess at the structure, which DFT may not use (7 atoms): 14 s on 4 vCPUs (AMD EPYC).", "Our DFT code, r²SCAN+rVV10 single point, 5 runs (7 atoms): from 10 s (180 k-points, light settings) to 22 s (100 k-points, spin-polarised) on 4 vCPUs (Intel Xeon), summing to 78 s.", "Our DFT code, r²SCAN+rVV10 relaxation (7 atoms, 294 k-points, 8 steps): 24 s on 16 vCPUs (Intel Xeon).", "Our DFT code, r²SCAN+rVV10 relaxation, 4 runs (7 atoms): from 11 s (135 k-points, 2 steps) to 1.7 min (720 k-points, 7 steps) on 4 vCPUs (Intel Xeon), summing to 2.8 min.", "Our DFT code, r²SCAN+rVV10 single point with band energies (7 atoms, 336 k-points, bands at 490 k-points): 16 s on 16 vCPUs (AMD EPYC).", "Our DFT code, r²SCAN+rVV10 single point with density of states (7 atoms, 180 k-points, 1,440-point k-mesh for the density of states): 27 s on 4 vCPUs (Intel Xeon 6975P-C).", "Our DFT code, r²SCAN+rVV10+SOC single point with density of states (7 atoms, 180 k-points, 1,440-point k-mesh for the density of states): 24 s on 16 vCPUs (AMD EPYC).", "Together these used 36 vCPU-minutes."]}}